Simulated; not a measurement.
{"step": "(CH3)3CNH2* → (CH3)3CNH* + H*", "face": "TiN(100)", "about": "Part of a network of reactions for the thermal atomic layer deposition of TiN on itself. The slab was cut from the crystal at rev-vdW-DF2's lattice (a = 4.230 Å), and is 6.4 Å thick, with its lowest 50% of atoms held and N and Ti outermost. In rev-vdW-DF2 it had the lowest surface energy of 6 endings with the film's own formula, of 6 low-index faces that aren't polar, each in its smallest cell. In rev-vdW-DF2's tests of this slab with Cl, CO and an adatom, a finer k-mesh than the energies' moved an energy of adsorption by up to 0.03 eV (1.4%), a wider cell (where the site was the same) by 0.010 eV (0.5%), and more held layers by 0.12 eV (6.2%), where the percentages are of those energies' mean size. Its low work function can bring the program's warning of density in the vacuum, but 7.5 Å more vacuum moved the energies of NH₃, NH₂ and Br by under 0.001 eV (0.1% of their binding). Vibrations are taken on a rigid slab, so by the reduced mass the stretch of a bond to one of its N, other than H's, can be a quarter or more too low.", "method": "Plane-wave PAW DFT in our DFT code. rev-vdW-DF2 made the structures and vibrations, from starts that learned potentials proposed, and r²SCAN+rVV10, optB88-vdW and RPBE are single points on those structures. optB88-vdW is close kin to rev-vdW-DF2, so their agreement shows little, and RPBE has no dispersion, so it binds large fragments too weakly. A star marks what is adsorbed. Each fragment is alone in its cell on a clean face, where a film that grows is crowded and rough. Energies are electronic, with no zero-point energy unless they say so. The slab is Ti48N48, with its lowest 48 atoms held, in a cell of 1.07 nm² by 25 Å, with a dipole correction. Its k-mesh is 2×2 shifted for structures and 3×3 for energies, which are extrapolated from a Gaussian smearing of 0.2 eV. Each energy had a search for lower electronic states. rev-vdW-DF2's also tested for a magnet, and the other methods have spin only where it found one. Wavenumbers are with the slab held still, so by the reduced mass the stretch of a bond to one of its atoms is too low, by up to about half where that atom is much the lighter. Reactants and products are each at their lowest found, and apart, from runs that aren't among those timed here. Free molecules and solids were relaxed in rev-vdW-DF2 too, in cells and meshes of their own, and each method has one cutoff for them and the slab. Atoms count as bonded within 1.22 times the sum of their covalent radii plus 0.1 Å, and hollows of different stacking aren't told apart.", "search": "The learned potential PET-MAD began 18 scans and 40 guesses with the bonds half made, and refined the lowest, which it also tried at 24 other places. Another learned potential climbed from 32 copies of the lowest tops. DFT tried 2 of the lowest paths, and a lower one may exist. Moves between sites and conformers are taken to be faster than the step. One calculator jumped between all these structures, which is the likely cause of any warning on its trajectory's energy.", "known_errors": ["Against 15 barriers of small molecules on Ru, Rh, Ir and NiAl, derived from measurements (three are those of functionals that match molecular beams, one of them RPBE), the mean absolute error was 0.41 eV (46% of the mean size) in rev-vdW-DF2, 0.50 (55%) in r²SCAN+rVV10, 0.35 (39%) in optB88-vdW and 0.16 (18%) in RPBE. On average rev-vdW-DF2 put the 7 from the gas 0.56 eV (77%) too low, the 5 splittings on the surface 0.29 eV (31%) too low and the 3 recombinations 0.28 eV (22%) too high. In rev-vdW-DF2, 29 differences between them of over 0.2 eV (0.87 on average) were 58% off, and 86% had the right sign. So rev-vdW-DF2 missed our pass mark (0.2 eV and 25%, with differences under 50% off and 85% right in sign). RPBE met it. Trends between faces are barely tested. No measured case had a halogen, a precursor or a large ligand, or was on Mo or a silicide.", "A random 162 steps were searched again on PET-MAD alone, about three times as hard and from another seed. In rev-vdW-DF2 its top was over 0.1 eV lower (about 14% of a typical barrier) in 24, and that much higher in 11. Only 10 of the lower ones were converged saddles that lead to the products, and those were at most 0.5 eV lower.", "As a test of the program alone, VASP made r²SCAN+rVV10 single points on the same structures for 1099 steps of smaller fragments without spin. Its barriers differed from our DFT code's by a mean 0.004 eV (0.6% of their mean size), and by at most 0.03."], "outcome": "The top is a saddle that was converged on DFT's forces, with a negative curvature along its mode. DFT relaxations from its two sides gave the structures before and after it. Those could stop at 0.05 eV/Å, so either may be a shelf and no true minimum.", "top_above_the_reactants_eV": {"rev-vdW-DF2": 1.05, "r²SCAN+rVV10": 1.03, "optB88-vdW": 1.09, "RPBE": 1.14, "range": "0.11 eV, 10% of their mean size (0.06 eV without RPBE)"}, "top_above_the_free_molecule_eV": {"rev-vdW-DF2": -0.01, "r²SCAN+rVV10": -0.17, "optB88-vdW": -0.11, "RPBE": 1.04, "range": "1.21 eV, 364% of their mean size (0.16 eV without RPBE)", "signs": "differ, but only by RPBE's"}, "reaction_energy_eV": {"rev-vdW-DF2": 0.73, "r²SCAN+rVV10": 0.51, "optB88-vdW": 0.6, "RPBE": 0.65, "range": "0.22 eV, 35% of their mean size (0.22 eV without RPBE)", "signs": "agree"}, "rates": {"about": "By transition-state theory, at kT/h over the highest in free energy of the top and the two sides, with no tunnelling, diffusion or count of equivalent paths. Where two fragments meet, a constant is per site, and is to be multiplied by both coverages. The adsorbate's atoms vibrate harmonically on a rigid slab, with imaginary modes and those under 50 cm⁻¹ raised to that, which understates the entropy of what is loosely bound.", "°C": [200, 300, 400], "forward": {"rev-vdW-DF2_zero_point_change_to_the_top_eV": -0.18, "rev-vdW-DF2_prefactor_over_the_top_at_300_°C_per_s": "1.8e+12", "log10_rate_constant_per_s": {"rev-vdW-DF2": [2.9, 4.6, 5.8], "r²SCAN+rVV10": [3.1, 4.8, 5.9], "optB88-vdW": [2.6, 4.3, 5.5], "RPBE": [2.0, 3.8, 5.1], "range": [1.1, 1.0, 0.8], "range_without_RPBE": [0.5, 0.5, 0.4]}}, "backward": {"rev-vdW-DF2_zero_point_change_to_the_top_eV": 0.04, "rev-vdW-DF2_prefactor_over_the_top_at_300_°C_per_s": "1.7e+12", "log10_rate_constant_per_s": {"rev-vdW-DF2": [8.4, 9.0, 9.5], "r²SCAN+rVV10": [6.3, 7.3, 8.0], "optB88-vdW": [6.7, 7.6, 8.3], "RPBE": [6.6, 7.6, 8.2], "range": [2.1, 1.7, 1.5], "range_without_RPBE": [2.1, 1.7, 1.5]}}, "from_the_gas": {"about": "Of an ideal gas that is trapped at every collision, and then either leaves or takes this step, on 15 sites a nm².", "collisions_per_site_and_s_at_10_Pa": [9400.0, 8600.0, 7900.0], "log10_chance_per_collision": {"rev-vdW-DF2": [-3.7, -3.8, -3.9], "r²SCAN+rVV10": [-2.0, -2.4, -2.7], "optB88-vdW": [-2.7, -3.0, -3.2], "RPBE": [-14.9, -13.1, -11.8], "range": [12.9, 10.7, 9.1], "range_without_RPBE": [1.7, 1.4, 1.2]}}}, "in_rev-vdW-DF2": {"apart": {"(CH3)3CNH2*": "N to 1 Ti", "(CH3)3CNH*": "N to 1 Ti", "H*": "H to 1 Ti"}, "along_the_path": {"before": {"eV_against_the_top_on_the_structures_mesh": -1.06, "parting_N14–H16_Å": 1.03, "bonded": "N to 1 Ti"}, "top": {"eV_against_the_top_on_the_structures_mesh": 0.0, "parting_N14–H16_Å": 1.52, "bonded": "N to 1 Ti; H to 1 N and 1 Ti"}, "after": {"eV_against_the_top_on_the_structures_mesh": -0.05, "parting_N14–H16_Å": 1.95, "bonded": "N to 1 Ti; H to 1 N"}}, "at_the_top": {"bonds_to_the_slab_Å": {"N14–Ti(s)": [2.13], "H16–N(s)": [1.17], "H16–Ti(s)": [2.12]}, "own_bonds_Å": {"C1–C5": 1.54, "C5–C6": 1.54, "C5–C10": 1.54, "C5–N14": 1.47}, "bader_charge_e": -0.15, "bader_charges_e": {"C1": 0.02, "C5": 0.39, "C6": 0.0, "C10": 0.02, "N14": -1.16}, "work_function_eV": {"clean": 3.17, "with_it": 3.08}, "d_band_centre_of_the_bonded_atoms_when_clean_eV": 0.79, "largest_move_of_a_slab_atom_Å": 0.21, "wavenumbers_cm-1": "476i 50 60 74 146 207 239 277 292 308 362 397 439 501 538 570 748 881 886 916 936 989 1009 1104 1167 1185 1200 1304 1322 1331 1360 1401 1416 1424 1437 1441 1448 1471 2893 2916 2932 2967 2977 2994 2996 3002 3007 3376", "structure_Å": "C1 0.00 0.00 4.45; H2 -0.64 -0.07 5.34; H3 0.92 -0.58 4.64; H4 0.28 1.05 4.31; C5 -0.72 -0.53 3.20; C6 -1.99 0.30 2.98; H7 -2.57 -0.10 2.13; H8 -2.65 0.26 3.85; H9 -1.74 1.36 2.79; C10 -1.11 -2.00 3.42; H11 -1.65 -2.38 2.54; H12 -1.75 -2.13 4.30; H13 -0.20 -2.62 3.55; N14 0.18 -0.39 2.04; H15 1.16 -0.43 2.35; H16 -0.10 0.78 1.10; Ti(s) 0.12 -1.02 0.01; N(s) -0.31 1.25 0.04"}}, "notes": ["No barrier was sought between the gas and its adsorbed state."], "run_times": ["a search for a fragment's poses with the learned potential PET-MAD (112 atoms): 554 s on 16 vCPUs (AMD EPYC).", "a search for a step's saddles with the learned potential PET-MAD (112 atoms): 1,145 s on 16 vCPUs (AMD EPYC).", "rev-vdW-DF2 search for a saddle and its ends in our DFT code, with the learned potential PET-MAD choosing the steps (112 atoms): 842 s on 16 vCPUs (AMD EPYC).", "rev-vdW-DF2 relaxation of a slab in our DFT code (96 atoms): 72 s on 16 vCPUs (Intel Xeon).", "rev-vdW-DF2 single point on a slab in our DFT code, with a search for lower electronic states, 3 runs (96 to 112 atoms): 53 to 339 s each on 16 vCPUs (AMD EPYC, Intel Xeon).", "r²SCAN+rVV10 single point on a slab in our DFT code, with a search for lower electronic states, 2 runs (96 to 112 atoms): 141 to 375 s each on 16 vCPUs (AMD EPYC, Intel Xeon).", "optB88-vdW single point on a slab in our DFT code, with a search for lower electronic states, 2 runs (96 to 112 atoms): 53 to 209 s each on 16 vCPUs (AMD EPYC, Intel Xeon).", "RPBE single point on a slab in our DFT code, with a search for lower electronic states, 2 runs (96 to 112 atoms): 57 to 125 s each on 16 vCPUs (AMD EPYC, Intel Xeon).", "searches for saddles and their ends with a learned potential, and not DFT (112 atoms): 17 s on one shared H100.", "rev-vdW-DF2 force constants of an adsorbate by finite differences in our DFT code, 3 runs (112 atoms): 462 to 2,816 s each on 16 vCPUs (AMD EPYC, Intel Xeon)."]}